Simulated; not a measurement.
{"formula": "Ba2Zn6Sn3", "space_group": "P-62m", "property": "optical response and colour of a metal", "method": {"name": "r²SCAN", "program": "dft", "known_error": "In our tests on 21 metals, its reflectance near 633 nm missed the measured one by 4 percentage points in the median, but by 19 to 28 in copper, TiN and AuAl₂, and in an earlier test by 38 in VN."}, "notes": ["The spectrum is that of independent particles, without local fields or spin–orbit coupling. The free electrons' damping isn't calculated, but taken as 0.1 eV. The transitions between bands are smeared by 0.1 eV, and their lifetimes, which would smooth peaks and dips, are left out.", "A reflectance is a flat surface's at normal incidence, and the colour is that of its mirror reflection in daylight. They and ε are means over polarisations. The film is free-standing and has that mean ε, and the sunlight is AM1.5G. The sphere is far smaller than the wavelength, and a value for a range is a mean over photon energy. The dip is the lowest clear local minimum from 390 to 750 nm, and its place is only rough.", "The lowest plasmon is taken as the first energy at which ε₁ rises through zero with an ε₂ under 2, or under 5 if that zero is sharp. The strongest peak of energy loss can lie far higher. Over 8 eV ε₁ often grazes zero, so the plasmon can be many eV wide, and another zero could have counted. Its energy hasn't been tested against measurement."], "values": {"unscreened_plasma_energy_of_free_electrons_eV": 2.63, "least_unscreened_plasma_energy_over_polarisations_eV": 1.91, "polarisation_of_plasmon_and_onset": "along c", "lowest_plasmon_eV": 11.31, "interband_onset_eV": 0.38, "reflectance_percent": {"450 nm": 58, "550 nm": 57, "633 nm": 54, "650 nm": 53}, "permittivity_at_633_nm": {"ε1": 14, "ε2": 27}, "dip_in_reflectance": {"wavelength_nm": 700, "reflectance_percent": 49}, "interband_ε2": {"0.5 eV": 6.8, "0.75 eV": 11, "1 eV": 24, "1.25 eV": 25, "1.5 eV": 25, "2 eV": 28, "3 eV": 18, "5 eV": 4.9}, "colour_CIELAB": {"L*": 80, "a*": -1, "b*": -1, "C*": 2}, "sunlight_absorbed_by_an_opaque_piece_percent": 46, "daylight_through_a_10_nm_film_percent": 15, "width_of_hyperbolic_range_eV": 0.07, "absorption_of_a_small_sphere_in_water_um2_per_um3": {"400 to 700 nm": 11, "700 to 1350 nm": 3.7}, "mean_interband_ε2_from_800_to_2500_nm": 19}, "structure": {"cell": {"a": 8.236, "c": 4.602}, "sites": [["Ba", "2c", "1/3", "2/3", 0], ["Zn", "3f", 0.1752, 0, 0], ["Zn", "3g", 0.6973, 0, 0.5], ["Sn", "3g", 0.3512, 0, 0.5]], "relaxed_in": "r²SCAN", "starting_structure": "a calculated one from the Alexandria database"}, "ground_state": {"method": "r²SCAN", "program": "dft", "energy_above_hull_meV_per_atom": 82, "magnetic_order": "none"}, "notes_on_the_results": {"notes": ["The free electrons' plasma energy is 2.63 eV (1.9 across c and 3.7 along c). The plasmon is given for light polarised along c, where the crystal conducts best. That polarisation's ε₁ first rises through zero at 0.64 eV, but with an ε₂ of 7.8 that is too damped to count as a plasmon. The lowest zero that is sharp, or has little loss, is the plasmon at 11.31 eV.", "Up to 8 eV, the mean ε₂ of the transitions between bands has local peaks of 26 at 1.4 eV and 30 at 2.2 eV. For light polarised along c, the ε₂ of the transitions between bands first reaches 1 at 0.38 eV. A clear window, in which it stays under 1 just above the plasmon, is looked for only where the plasmon lies under 5 eV.", "The absorption of a small sphere of it in water has no strong, clear peak between 0.5 and 5 eV, but rises to 98 μm² per μm³ by 5 eV. The sphere's plasmon needs ε₁ near −3.5 and a small ε₂.", "From 0.50 eV to 0.57 eV the crystal is hyperbolic: ε₁ is negative for one polarisation and positive for another, and in both larger in size than ε₂. The loss matters least at 0.54 eV, where ε is 17 + 11i across c and −15 + 9.7i along c. Its lower end is set by the positive ε₁, and just beyond it ε is 12 + 13i across c. Its upper end is set by the negative ε₁, and just beyond it ε is −8.4 + 8.5i along c."]}, "run_times": {"this_property": ["r²SCAN single point with independent-particle optics (11 atoms, 270 k-points, 154 bands, k·p interpolation between the k-points): 3.1 min on 4 vCPUs (Intel Xeon)."]}}